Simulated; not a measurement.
{"formula": "Al2O3", "space_group": "R-3c", "property": "point defect", "of": {"defect": "Al vacancy"}, "method": {"name": "HSE06 supercell at one k-point, with the atoms relaxed from where r²SCAN left them after a search in PBEsol, and corrected for its size, with r²SCAN's changes of energy in a larger supercell of 190 atoms", "program": "VASP 6.6.1, with our DFT code for the band gap and the permittivities, and pydefect 0.10.1 for the correction", "known_error": "This sort of defect wasn't checked systematically, but donors' levels deeper than 0.1 eV were 0.3 eV from measured ones on average, and anion vacancies' 0.5 eV; it binds localised holes less deeply than our study in r²SCAN, by up to 2 eV in the widest gaps; those tests had no larger supercell and no relaxation in the hybrid."}, "notes": ["Charges from +3 to −3 were calculated, in a supercell of 80 atoms whose images lie 9.5 Å apart. There, at one mean-value k-point, away from Γ, VASP relaxed 54 defect structures with PBEsol, and then, with r²SCAN, the best at each charge that the defect held. A relaxation stops, often at its first step in the second functional, once it is predicted to gain under 4 meV more in the first or 8 meV in the second, and that gain is counted. One that runs out of steps may have up to 50 meV left. The size correction (after Kumagai and Oba) uses a static permittivity of 9.3 to 11.3 by axis.", "VASP then relaxed the perfect cell and eight of the defect's structures in HSE06, on the same lattice. The perfect cell's atoms hardly moved. The valence-band top is the perfect cell's highest level, moved by r²SCAN's step from its k-point to the true top, and the gap of 8.1 eV is HSE06's by our DFT code.", "Each charge's spin was chosen at a k-point that splits degenerate levels, and in PBEsol unless another came close there, so a higher one may be the true one. Only the nearest neighbours are listed, so longer bonds may be left out.", "The remaining notes are on the crystal's structure and ground state.", "The gap in r²SCAN is typically 20 to 30% too narrow, by our tests."], "caution": "Some of these results are doubtful; see the notes after them.", "values": {"host_band_gap_eV": 8.09, "stable_charges": null, "transition_levels": [{"charges": "+3/+2", "above_valence_band_eV": null, "below_conduction_band_eV": null}, {"charges": "+2/0", "above_valence_band_eV": null, "below_conduction_band_eV": null}, {"charges": "0/-1", "above_valence_band_eV": null, "below_conduction_band_eV": null}, {"charges": "-1/-2", "above_valence_band_eV": null, "below_conduction_band_eV": null}, {"charges": "-2/-3", "above_valence_band_eV": 2.41, "below_conduction_band_eV": 5.69}], "capture_of_a_carrier": {"charge_before": -2, "captures": "electron", "zero_phonon_line_eV": 5.69, "relaxation_energy_eV": 1.58, "mean_phonon_energy_meV": 81, "huang_rhys_factor": 19.4, "classical_barrier_to_nonradiative_capture_eV": 2.68, "emission_peak_if_radiative_eV": 4.11, "emission_width_at_300_K_eV": 0.88}}, "structure": {"cell": {"a": 4.759, "c": 12.995}, "sites": [["Al", "12c", 0, 0, 0.1481], ["O", "18e", 0.3064, 0, 0.25]], "relaxed_in": "r²SCAN", "starting_structure": "a measured one from the Crystallography Open Database"}, "ground_state": {"method": "r²SCAN", "program": "our DFT code", "energy_above_hull_meV_per_atom": 0, "magnetic_order": "none"}, "notes_on_the_results": {"notes": ["The study in r²SCAN has these doubts. At a charge of −1 the second hole comes out 1.89 eV less deep than the first, but from plain r²SCAN, which tends to spread such carriers. So that charge may well lie lower, and its energy and levels aren't settled. By this method a hole also traps itself in the perfect crystal, by 0.81 eV, so no more than the rest of its depth binds it to the defect. Whether a charge more positive than −1 is stable isn't known, since that turns on an energy that this method can't give. The hybrid started only from its structures, so a level beside a charge of −1 isn't settled here either.", "With r²SCAN, VASP also relaxed the states that are stable or nearly so in a larger supercell, of 190 atoms whose images lie 12.7 Å apart, and corrected them likewise. That changed their energies by −0.01 eV at −1, −0.08 eV at −2 and −0.20 eV at −3. HSE06 wasn't run in that cell, and its energies at those charges are given the same changes. A still larger cell might move a level by up to as much again, either way.", "As the Fermi level rises through the gap, the defect's charge seems to go from +3 to +2, then 0, then −1, then −2, then −3. (+3/+2) isn't settled, and came out 0.21 eV above the valence-band top and 7.88 eV below the conduction-band bottom. (+2/0) isn't settled, and came out 1.28 eV above the valence-band top and 6.81 eV below the conduction-band bottom. It takes more than one electron at once (negative U), and there the charge +1 lies 0.33 eV higher. (0/−1) isn't settled, and came out 1.54 eV above the valence-band top and 6.55 eV below the conduction-band bottom. (−1/−2) isn't settled, and came out 1.96 eV above the valence-band top and 6.14 eV below the conduction-band bottom. (−2/−3) lies 2.41 eV above the valence-band top and 5.69 eV below the conduction-band bottom.", "Counting from the valence-band top, the study from r²SCAN's energies, in the same gap, has (0/−1) not settled; (−1/−2) unsettled at 1.50 eV; (−2/−3) at 3.39 eV. That study's energy at a charge of −2 isn't plain r²SCAN's, whose self-interaction tends to spread a carrier. The trapped hole's energy is taken from its orbital, as calculated in the same structure without that carrier. Not all of that study's levels are settled.", "At a charge of −3, its 6 nearest O (at first 1.86 to 1.97 Å away) move about 0.15 Å outwards. At a charge of −2, with one unpaired electron and 72% of the atoms' spin on one O, its 6 nearest O (at first 1.86 to 1.97 Å away) move about 0.15 Å outwards. At a charge of −1, with two unpaired electrons and 72% of the atoms' spin on two O, its 6 nearest O (at first 1.86 to 1.97 Å away) move about 0.15 Å outwards. At a charge of 0, with three unpaired electrons and 74% of the atoms' spin on three O, its 6 nearest O (at first 1.86 to 1.97 Å away) move about 0.15 Å outwards. At a charge of +2, with one unpaired electron and 73% of the atoms' spin on one O, one O atom nearby moves 1.8 Å, into the empty site, and then has 2 O at 1.41 to 1.44 Å.", "The defect's own relaxation in HSE06 gained 1.16 eV at +3, 0.20 eV at +2, 0.26 eV at +1, 0.34 eV at 0, 0.28 eV at −1, 0.23 eV at −2 and 0.00 eV at −3. With self-interaction taken out, the study in r²SCAN traps a hole 3.39 eV from the valence-band top, at a charge of −2. Methods can differ by half an eV or more on such a carrier, even on one structure.", "At a charge of −2 the defect can capture an electron from the conduction-band bottom, which frees 5.69 eV. The atoms then move, by 1.4 amu^½ Å in mass-weighted distance, and give 1.58 eV to phonons, so the emission peaks at 4.11 eV. Of that relaxation, 0.50 eV is the correction for the cell's size, mostly for the ions' polarisation beyond it. The motion and its forces are only those within the cell. By the forces that set off that motion, the phonons' mean energy is 81 meV, and so the Huang–Rhys factor is 19. That makes the band 0.84 eV wide at half its height in the cold, and 0.88 eV at 300 K. The two states' parabolas cross 2.7 eV up, which is the classical barrier to capture without light. Any error in HSE06's gap passes into these energies. Stiff modes rule the phonons' mean energy, so the Huang–Rhys factor is a lower bound. In our one test, HSE06 put the emission of C in GaN 0.6 eV too low.", "At a charge of −1 or above, the vacancy's holes can bond the anions around it in many ways. So further starting structures brought those anions together, or moved one towards the empty site. The most promising new structures, if any, were also relaxed in r²SCAN, and count where it finds them clearly lower. A still lower one isn't ruled out. That near the valence-band top, and at so high a charge, (+3/+2) may not lie in the gap at all, given the error of the correction for the cell's size.", "HSE06 often makes so wide a gap too narrow, by a few tenths of an eV or, in the widest, by over 2 eV, so levels may lie further from one edge or both than is given, and one just inside the true gap may be missed."]}, "run_times": {"this_property": ["Our DFT code, r²SCAN single point (10 atoms, 100 k-points): 6 s on 4 vCPUs (Intel Xeon).", "Our DFT code, HSE06 single point with band energies (10 atoms, 4×4×4 k-mesh, bands at 1 k-point): 9 s on 16 vCPUs (AMD EPYC).", "Our DFT code, r²SCAN single point with band energies (10 atoms, 6×6×6 k-mesh, bands at 4 k-points): 5 s on 4 vCPUs (Intel Xeon).", "Our DFT code, r²SCAN DFPT Γ-point phonons, permittivity and Born charges with their ground state (10 atoms, 100 k-points, further k-points of its own for the field's response): 9 s on 16 vCPUs (AMD EPYC).", "pydefect, finite-size charge corrections, 84 runs: 2 to 3 s each on 4 vCPUs, summing to 3.2 min.", "Its runs, timed or not, include those on the perfect crystal, and the semilocal search for the defect's structures."]}}